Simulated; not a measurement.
{"material": "ZrO2 with Sc on 6.25% of the cation sites and compensating vacancies on 1.56% of the O sites, as a (001) film at -1% biaxial strain", "series": ["Fluorite oxides with 2 Sc on cation sites and 1 anion vacancy, in a cell of 32 formula units, as a (001) film at -1% strain: the host changes", "ZrO2 with 2 X on cation sites and 1 anion vacancy, in a cell of 32 formula units, as a (001) film at -1% strain: the element X changes", "ZrO2 with 2 Sc on cation sites and 1 anion vacancy, in a cell of 32 formula units, as a (001) film: the strain changes"], "method": "Plane-wave PAW DFT in our DFT code, with static nuclei, in a neutral periodic cell of 32 formula units, Zr30Sc2O63. Structures were searched with the learned potential PET-MAD, which also proposed the steps, and relaxed on r²SCAN+rVV10's forces at the k-point (¼, ¼, ¼). Values in r²SCAN, PBEsol and LDA are each relaxed again in that functional, on its own lattice, and HSE06's are single points on the r²SCAN+rVV10 structures. Energies, gaps and charges are taken on four k-points that include Γ, after a search for lower electronic states, which also tries spin in the main method, and in the others if the gap is narrow. A gap is between the last filled and the first empty level there, a defect's included. The smooth cutoff is centred at 570 eV, or 510 eV in HSE06. The film is a bulk cell with no surfaces, whose plane is held at this strain from the same composition's stress-free polar phase (positive is tensile). It can stretch and shear out of that plane. The polar phase's long axis is a, its polar and spacer layers alternate along b, and its polar axis is c. Space groups are those of the pure oxides. The starting state was tested for a plateau by relaxing its atoms further, towards 0.001 eV/Å, and then its cell if they moved, and any fall of over 0.5 meV per formula unit was kept. The reversed states and any minimum on a route weren't tested so. The cations are in one fixed quasi-random arrangement. Coordinations are Hoppe's effective ones, with their weighted bond lengths. The dopants' and vacancies' sites aren't searched again in the reversed state, so it can differ in energy. Uniform reversal is a climbing elastic band on which the rows of anions along c are held in step, as is the ions' net shift along a and b. The atoms are otherwise free. A barrier is its top over the starting state. That top wasn't tested for a second unstable direction, so a lower way may lie beside it. The polarisation is half the charge that a reversal moves along c, by Berry phases. Those phases, and the images' and the reversed state's energies, are at (¼, ¼, ¼). The steepest slope is the field along c at which the band's own path would run downhill throughout. Nothing is relaxed in a field, so it only estimates the intrinsic coercive field. Real films switch by nuclei and moving walls, at lower fields. The free path holds no atoms, and its barrier depends on the cell's size. It was searched with PET-MAD, on which its way between the saddles rests. The other methods have only the saddle that is highest in the main one.", "known_errors": ["The checks against measurements give mean differences, for r²SCAN+rVV10 unless another method is named. Our marks were set beforehand. A value's is in brackets, and changes between compositions or stresses have to be within 50% of their size, with 80% going the right way.", "The polarisation by the tetragonal route, against spontaneous ones inferred from Y-doped HfO2 films: 12% off on 3 values (mark 20%). This met our marks.", "That polarisation, against √3 times the remanent one of (111) HfO2 films with Ce, Y or Zr: 2.1 times as large on 5 values (mark 20%); the changes are 46% off; 2 of 2 go the right way. This missed our marks. A remanent value counts only the part of a film that is polar and switches.", "The steepest slope of a uniform reversal's energy against its polarisation, on the route where it's least, against the coercive fields along c of (111) HfO2 films with Ce, Y or Zr: 7.7 times as large on 5 values (mark 50%). This missed our marks. Films switch by nuclei and moving walls.", "Barriers have no measured values. Other dopants weren't checked, nor the effects of vacancies or strain.", "VASP's r²SCAN+rVV10 differs by 4% on 22 barriers (of 74 meV per formula unit on average).", "In undoped crystals, on 24 barriers (of 106 meV per formula unit on average), the differences from the RPA are 5% for r²SCAN+rVV10, 7% for r²SCAN, 5% for PBEsol, 9% for LDA and 12% for HSE06.", "The free path is searched twice, the second time harder, and the lower sound one is kept. ", "Our DFT code warns that the Berry phases' mesh is coarse, but 2×2×4 k-points changed 15 polarisations by 0.3% at most.", "Another quasi-random arrangement of the dopants changed 48 uniform barriers by 11% on average, and 37 meV per formula unit at most."], "doubts": ["Some of these results are doubtful; see the notes after them."], "starting_state": {"r²SCAN+rVV10": {"a_b_c_A": [5.208, 5.009, 5.127], "angles_deg": [89.9, 89.8, 90.0], "volume_per_cation_site_A3": 33.44, "by_element": {"Sc": {"coordination": 6.3, "bond_A": 2.131, "bader_charge_e": 2.11}, "Zr": {"coordination": 6.7, "bond_A": 2.135, "bader_charge_e": 2.69}, "O": {"coordination": 3.4, "bond_A": 2.134, "bader_charge_e": -1.35}}, "mean_anion_shifts_from_fluorite_A": {"tetragonal_along_a": 0.336, "polar_along_c": 0.279, "antipolar_along_c": 0.274}, "mean_stress_in_the_plane_GPa": -4.6}, "gap_eV": {"r²SCAN+rVV10": 3.79, "HSE06": 4.92}}, "uniform_reversal": {"by the tetragonal structure": {"motion": "The threefold oxygens go back through their fluorite sites, and the same layers end polar.", "barrier_meV_per_formula_unit": {"r²SCAN+rVV10": 31.3, "r²SCAN": 31.8, "PBEsol": 30.4, "HSE06": 30.7}, "polarisation_uC_per_cm2": {"r²SCAN+rVV10": 52.7, "r²SCAN": 51.2, "PBEsol": 53.3, "LDA": 54.4}, "steepest_slope_as_a_field_there_and_back_MV_per_cm": {"r²SCAN+rVV10": [8.4, 7.9], "r²SCAN": [8.3, 7.9], "PBEsol": [8.2, 7.7], "LDA": [7.9, 7.6]}, "reversed_state's_energy_meV_per_formula_unit": {"r²SCAN+rVV10": 4.5, "r²SCAN": 4.6, "PBEsol": 4.3, "LDA": 4.1}, "r²SCAN+rVV10": {"tetragonal_minimum": "yes", "anions'_mean_travel_against_the_cations_A": 0.556, "effective_charge_of_an_anion_over_that_travel_e": -2.01, "images": {"charge_switched_uC_per_cm2": [0.0, 6.8, 13.7, 20.1, 25.8, 38.8, 52.1, 64.2, 73.5, 80.2, 90.8, 98.5, 105.4], "energy_meV_per_formula_unit": [0.0, 5.6, 17.5, 26.4, 29.2, 19.6, 10.2, 18.2, 28.4, 31.3, 22.5, 10.2, 4.5], "largest_force_left_eV_per_A": 0.04}}, "top": {"r²SCAN+rVV10": {"a_b_c_A": [5.208, 5.009, 5.125], "angles_deg": [90.1, 90.2, 90.0], "volume_per_cation_site_A3": 33.42, "by_element": {"Sc": {"coordination": 6.1, "bond_A": 2.123, "bader_charge_e": 2.12}, "Zr": {"coordination": 6.4, "bond_A": 2.132, "bader_charge_e": 2.69}, "O": {"coordination": 3.3, "bond_A": 2.132, "bader_charge_e": -1.35}}, "mean_anion_shifts_from_fluorite_A": {"tetragonal_along_a": 0.283, "polar_along_c": -0.137, "antipolar_along_c": -0.11}, "mean_stress_in_the_plane_GPa": -4.5}, "gap_eV": {"r²SCAN+rVV10": 4.24, "HSE06": 5.37}}}, "with the layers changing roles": {"motion": "The spacer layers turn polar as the polar ones turn into spacers. Halfway is the Pbcn structure, or the tetragonal one where the antipolar shift vanishes.", "barrier_meV_per_formula_unit": {"r²SCAN+rVV10": 37.5, "r²SCAN": 37.1, "PBEsol": 36.2, "HSE06": 35.7}, "polarisation_uC_per_cm2": {"r²SCAN+rVV10": 52.2, "r²SCAN": 50.6, "PBEsol": 52.7, "LDA": 53.8}, "steepest_slope_as_a_field_there_and_back_MV_per_cm": {"r²SCAN+rVV10": [8.3, 7.1], "r²SCAN": [8.3, 6.9], "PBEsol": [8.0, 6.7], "LDA": [8.7, 7.3]}, "reversed_state's_energy_meV_per_formula_unit": {"r²SCAN+rVV10": 15.1, "r²SCAN": 14.8, "PBEsol": 15.5, "LDA": 16.2}, "antipolar_shift_near_halfway_A": {"r²SCAN+rVV10": 0.0, "r²SCAN": 0.0, "PBEsol": 0.0, "LDA": 0.0}, "r²SCAN+rVV10": {"anions'_mean_travel_against_the_cations_A": 0.551, "effective_charge_of_an_anion_over_that_travel_e": -2.01, "images": {"charge_switched_uC_per_cm2": [0.0, 11.1, 21.5, 31.6, 40.7, 47.8, 52.5, 57.2, 63.0, 71.8, 81.5, 93.3, 104.4], "energy_meV_per_formula_unit": [0.0, 12.7, 27.6, 27.3, 18.5, 12.7, 11.5, 13.0, 18.8, 30.6, 37.5, 26.8, 15.1], "largest_force_left_eV_per_A": 0.03}}, "top": {"r²SCAN+rVV10": {"a_b_c_A": [5.208, 5.009, 5.127], "angles_deg": [90.5, 90.8, 90.0], "volume_per_cation_site_A3": 33.43, "by_element": {"Sc": {"coordination": 6.0, "bond_A": 2.119, "bader_charge_e": 2.12}, "Zr": {"coordination": 6.4, "bond_A": 2.13, "bader_charge_e": 2.69}, "O": {"coordination": 3.3, "bond_A": 2.13, "bader_charge_e": -1.35}}, "mean_anion_shifts_from_fluorite_A": {"tetragonal_along_a": 0.289, "polar_along_c": -0.143, "antipolar_along_c": 0.121}, "mean_stress_in_the_plane_GPa": -5.0}, "gap_eV": {"r²SCAN+rVV10": 4.2, "HSE06": 5.32}}}, "across the cation planes": {"motion": "The threefold oxygens go on through a plane of cations, by the Pbcm structure. That moves charge the opposite way to the other two routes.", "barrier_meV_per_formula_unit": {"r²SCAN+rVV10": 131.9, "r²SCAN": 140.8, "PBEsol": 133.8, "LDA": 132.7, "HSE06": 159.4}, "polarisation_uC_per_cm2": {"r²SCAN+rVV10": 65.7, "r²SCAN": 66.6, "PBEsol": 65.6, "LDA": 66.4}, "steepest_slope_as_a_field_there_and_back_MV_per_cm": {"r²SCAN+rVV10": [15.1, 14.6], "r²SCAN": [15.6, 15.4], "PBEsol": [15.6, 16.3], "LDA": [17.0, 16.8]}, "reversed_state's_energy_meV_per_formula_unit": {"r²SCAN+rVV10": 1.4, "r²SCAN": 1.5, "PBEsol": 1.4, "LDA": 1.4}, "r²SCAN+rVV10": {"anions'_mean_travel_against_the_cations_A": 0.703, "effective_charge_of_an_anion_over_that_travel_e": -1.98, "images": {"charge_switched_uC_per_cm2": [0.0, 8.4, 18.9, 32.3, 48.4, 66.5, 83.3, 98.9, 112.3, 123.0, 131.4], "energy_meV_per_formula_unit": [0.0, 8.3, 36.0, 77.1, 115.2, 132.0, 115.7, 76.4, 35.8, 9.7, 1.4], "largest_force_left_eV_per_A": 0.08}}, "top": {"r²SCAN+rVV10": {"a_b_c_A": [5.208, 5.009, 5.049], "volume_per_cation_site_A3": 32.93, "by_element": {"Sc": {"coordination": 5.4, "bond_A": 2.077, "bader_charge_e": 2.1}, "Zr": {"coordination": 6.1, "bond_A": 2.117, "bader_charge_e": 2.67}, "O": {"coordination": 3.1, "bond_A": 2.102, "bader_charge_e": -1.34}}, "mean_anion_shifts_from_fluorite_A": {"tetragonal_along_a": 0.354, "polar_along_c": 0.626, "antipolar_along_c": 0.626}, "mean_stress_in_the_plane_GPa": -3.7}, "gap_eV": {"r²SCAN+rVV10": 3.66, "HSE06": 4.78}}}}, "easiest_uniform_route": {"r²SCAN+rVV10": "by the tetragonal structure", "r²SCAN": "by the tetragonal structure", "PBEsol": "by the tetragonal structure", "HSE06": "by the tetragonal structure"}, "lowest_free_path_found": {"search": "PET-MAD relaxed 14 paths, towards 3 reversed states. The one that was kept, by its r²SCAN+rVV10 top, began as the route across the cation planes, taken by single rows of oxygen. It has 5 high summits in PET-MAD, of which r²SCAN+rVV10 refined 1.", "barrier_meV_per_formula_unit": {"r²SCAN+rVV10": 28.5, "r²SCAN": 28.3, "PBEsol": 26.4, "HSE06": 30.9}, "PET-MAD": {"deepest_well_on_the_way_under_both_polar_states_meV_per_formula_unit": 36}, "r²SCAN+rVV10": {"barrier_eV_per_cell": 0.91, "barrier_over_the_lowest_uniform_one": 0.91, "rows_of_oxygen_at_the_top": {"under a fifth of the way": 0, "on their way": 3, "over four fifths of the way": 5}}, "top": {"r²SCAN+rVV10": {"a_b_c_A": [5.208, 5.009, 5.142], "angles_deg": [92.5, 90.1, 90.0], "volume_per_cation_site_A3": 33.5, "by_element": {"Sc": {"coordination": 6.4, "bond_A": 2.132, "bader_charge_e": 2.11}, "Zr": {"coordination": 6.6, "bond_A": 2.132, "bader_charge_e": 2.68}, "O": {"coordination": 3.4, "bond_A": 2.128, "bader_charge_e": -1.34}}, "mean_anion_shifts_from_fluorite_A": {"tetragonal_along_a": 0.292, "polar_along_c": 0.866, "antipolar_along_c": 0.865}, "mean_stress_in_the_plane_GPa": -4.2}, "gap_eV": {"r²SCAN+rVV10": 3.95, "HSE06": 5.11}}}, "changes": {"from": "ZrO2 with Sc on 6.25% of the cation sites and compensating vacancies on 1.56% of the O sites, as a (001) film at 0% biaxial strain", "the barrier to uniform reversal by the tetragonal structure, in meV per formula unit": {"r²SCAN+rVV10": -0.6, "r²SCAN": -0.4, "PBEsol": -1.7, "HSE06": -1.4, "methods_agree_on_the_sign": "too close to tell"}, "the barrier to uniform reversal with the layers changing roles, in meV per formula unit": {"r²SCAN+rVV10": 1.6, "r²SCAN": 2.3, "PBEsol": 0.6, "LDA": -0.8, "HSE06": 1.2, "methods_agree_on_the_sign": "too close to tell"}, "the barrier to uniform reversal across the cation planes, in meV per formula unit": {"r²SCAN+rVV10": -3.0, "r²SCAN": -5.0, "PBEsol": -3.7, "LDA": -3.1, "HSE06": -5.8, "methods_agree_on_the_sign": "yes"}, "the barrier on the lowest free path found, in meV per formula unit": {"r²SCAN+rVV10": -1.6, "r²SCAN": -2.0, "PBEsol": -1.2, "LDA": -0.5, "HSE06": -1.6, "methods_agree_on_the_sign": "too close to tell", "note": "The other case's record lists a doubt on this."}, "the polarisation that reverses by the tetragonal structure, in μC/cm²": {"r²SCAN+rVV10": 3.1, "r²SCAN": 3.4, "PBEsol": 3.0, "LDA": 2.4, "methods_agree_on_the_sign": "yes"}, "the polarisation that reverses across the cation planes, in μC/cm²": {"r²SCAN+rVV10": -0.7, "r²SCAN": -1.0, "PBEsol": -0.6, "LDA": 0.0, "methods_agree_on_the_sign": "too close to tell"}}, "r²SCAN+rVV10_structure_at_the_top_by_the_tetragonal_structure": {"cell_A": [[10.415, 0.0, 0.0], [0.0, 10.019, 0.0], [-0.043, -0.014, 10.25]], "fractional_positions": {"Sc": "0.9858 0.0063 0.0320; 0.2501 0.5161 0.2902", "Zr": "0.9937 0.0055 0.5276; 0.0120 0.2484 0.2749; 0.0045 0.2467 0.7781; 0.9937 0.5051 0.0314; 0.9939 0.5028 0.5236; 0.0101 0.7521 0.2715; 0.0091 0.7473 0.7810; 0.2575 0.0061 0.2773; 0.2555 0.9967 0.7715; 0.2306 0.2300 0.0128; 0.2383 0.2485 0.5272; 0.2588 0.5053 0.7804; 0.2412 0.7429 0.0307; 0.2398 0.7432 0.5290; 0.4905 0.0068 0.0268; 0.4921 0.0047 0.5276; 0.5110 0.2440 0.2831; 0.5023 0.2488 0.7779; 0.5079 0.5110 0.0156; 0.4914 0.5039 0.5216; 0.5062 0.7443 0.2734; 0.5077 0.7513 0.7719; 0.7620 0.0069 0.2804; 0.7611 0.0044 0.7771; 0.7385 0.2454 0.0290; 0.7415 0.2450 0.5308; 0.7585 0.5058 0.2780; 0.7621 0.5083 0.7767; 0.7462 0.7534 0.0267; 0.7441 0.7463 0.5253", "O": "0.1388 0.1142 0.1500; 0.1078 0.1186 0.3982; 0.1429 0.1149 0.6481; 0.1054 0.1119 0.9001; 0.1094 0.3642 0.1276; 0.1581 0.3669 0.3854; 0.0826 0.3565 0.6264; 0.1596 0.3549 0.8707; 0.1422 0.6174 0.1522; 0.1056 0.6230 0.4016; 0.1449 0.6120 0.6506; 0.1094 0.6105 0.9012; 0.0895 0.8594 0.1232; 0.1663 0.8640 0.3796; 0.0896 0.8612 0.6304; 0.1711 0.8482 0.8718; 0.3863 0.1533 0.1430; 0.3580 0.1378 0.3992; 0.3928 0.1328 0.6491; 0.3532 0.1266 0.8938; 0.4088 0.3954 0.3636; 0.3385 0.3872 0.6338; 0.3995 0.3785 0.9047; 0.3921 0.6090 0.1503; 0.3585 0.6425 0.4029; 0.3945 0.6302 0.6511; 0.3629 0.6333 0.9000; 0.3393 0.8899 0.1285; 0.4195 0.8979 0.3704; 0.3426 0.8859 0.6262; 0.4165 0.8917 0.8757; 0.6390 0.1141 0.1524; 0.6110 0.1136 0.4040; 0.6418 0.1179 0.6545; 0.6021 0.1243 0.9033; 0.5755 0.3601 0.1291; 0.6624 0.3590 0.3787; 0.5824 0.3578 0.6262; 0.6550 0.3722 0.8824; 0.6479 0.6172 0.1447; 0.6056 0.6133 0.3946; 0.6448 0.6140 0.6444; 0.6127 0.6247 0.8931; 0.5831 0.8563 0.1223; 0.6659 0.8553 0.3725; 0.5907 0.8610 0.6262; 0.6634 0.8670 0.8796; 0.8882 0.1419 0.1510; 0.8594 0.1382 0.4013; 0.8930 0.1350 0.6483; 0.8517 0.1407 0.8974; 0.8378 0.3933 0.1257; 0.9123 0.3932 0.3732; 0.8357 0.3915 0.6284; 0.9126 0.3934 0.8789; 0.8948 0.6361 0.1495; 0.8562 0.6355 0.3985; 0.8962 0.6355 0.6489; 0.8604 0.6374 0.9003; 0.8382 0.8924 0.1319; 0.9160 0.8940 0.3772; 0.8382 0.8929 0.6246; 0.9151 0.8931 0.8765"}}, "notes_on_the_results": {"doubts": ["In PET-MAD the free path passes through a structure 36 meV per formula unit below both polar states. The barrier that is given counts from the start, and the climb out of that structure is larger."]}, "run_times": ["tighter r²SCAN+rVV10 relaxations of the phases in our DFT code, 6 runs (95 atoms): 39 to 205 s each on 8 vCPUs (AMD EPYC, Intel Xeon).", "one route's r²SCAN+rVV10 relaxations and elastic bands in our DFT code, with starts and steps from PET-MAD, 3 runs (95 atoms): 489 to 968 s each on 8 vCPUs (AMD EPYC, Intel Xeon).", "a search for paths with PET-MAD, and its r²SCAN+rVV10 saddles in our DFT code, 2 runs (95 atoms): 906 to 1,402 s each on 16 vCPUs (AMD EPYC, Intel Xeon).", "r²SCAN+rVV10 single points in our DFT code, with a search for lower electronic states and Bader charges (95 atoms): 3,216 s on 8 vCPUs (Intel Xeon).", "the phases, bands and saddle relaxed again in r²SCAN, in our DFT code, with steps from PET-MAD (95 atoms): 3,248 s on 8 vCPUs (Intel Xeon).", "tighter r²SCAN relaxations of the phases in our DFT code (95 atoms): 490 s on 8 vCPUs (Intel Xeon).", "r²SCAN single points in our DFT code, with a search for lower electronic states (95 atoms): 548 s on 8 vCPUs (AMD EPYC).", "the phases, bands and saddle relaxed again in PBEsol, in our DFT code, with steps from PET-MAD (95 atoms): 1,630 s on 8 vCPUs (Intel Xeon).", "tighter PBEsol relaxations of the phases in our DFT code (95 atoms): 313 s on 8 vCPUs (Intel Xeon).", "PBEsol single points in our DFT code, with a search for lower electronic states (95 atoms): 544 s on 8 vCPUs (Intel Xeon).", "the phases, bands and saddle relaxed again in LDA, in our DFT code, with steps from PET-MAD (95 atoms): 2,534 s on 8 vCPUs (Intel Xeon).", "tighter LDA relaxations of the phases in our DFT code (95 atoms): 251 s on 8 vCPUs (Intel Xeon).", "LDA single points in our DFT code, with a search for lower electronic states (95 atoms): 548 s on 8 vCPUs (Intel Xeon).", "HSE06 single points in our DFT code, with a search for lower electronic states (95 atoms): 2,146 s on 16 vCPUs (AMD EPYC).", "r²SCAN+rVV10 single points in our DFT code, with a search for lower electronic states and Berry phases (95 atoms): 2,555 s on 8 vCPUs (Intel Xeon).", "r²SCAN single points in our DFT code, with a search for lower electronic states and Berry phases (95 atoms): 1,713 s on 8 vCPUs (AMD EPYC 9755).", "PBEsol single points in our DFT code, with a search for lower electronic states and Berry phases (95 atoms): 610 s on 8 vCPUs (Intel Xeon).", "LDA single points in our DFT code, with a search for lower electronic states and Berry phases (95 atoms): 839 s on 8 vCPUs (Intel Xeon)."]}